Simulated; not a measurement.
{"formula": "Tl3(SO4)F", "space_group": "P-43m", "property": "spin–orbit splittings at the band edges", "method": {"name": "r²SCAN with spin–orbit coupling", "program": "dft", "known_error": "In our tests on 11 semiconductors with no atom heavier than tellurium, r²SCAN's split-off energies were typically 5% under the measured ones (in Carrier and Wei, arXiv:cond-mat/0403409), while its gaps are usually too narrow, and its spin splittings have had only one test against measurement (Sakano et al., arXiv:1205.3005)."}, "notes": ["The bands, and so the gap, were made self-consistent with spin–orbit coupling, with no atom moved.", "The remaining notes are on the crystal's structure and ground state.", "The gap in r²SCAN is typically 20 to 30% too narrow, by our tests.", "With spin–orbit coupling a gap in r²SCAN is usually too narrow, so it needn't be nearer the real one than the gap without."], "structure": {"cell": {"a": 5.583}, "sites": [["Tl", "3c", 0, 0.5, 0.5], ["S", "1a", 0, 0, 0], ["O", "4e", 0.1538, 0.1538, 0.1538], ["F", "1b", 0.5, 0.5, 0.5]], "relaxed_in": "r²SCAN", "starting_structure": "a calculated one, made by putting other elements into a structure from the Materials Project or the Crystallography Open Database and relaxing it with the learned potential PET-OMat"}, "values": {"r²SCAN_gap_without_the_coupling_eV": 2.72, "r²SCAN_gap_with_the_coupling_eV": 2.56, "valence_top_at": "X", "conduction_bottom_at": "R", "valence_spin_splitting_meV": 0, "valence_spin_splitting_coefficient_α_eV_Å": "under 0.05", "conduction_spin_splitting_meV": 0, "conduction_spin_splitting_coefficient_α_eV_Å": "under 0.05"}, "ground_state": {"method": "r²SCAN", "program": "dft", "energy_above_hull_meV_per_atom": 34, "magnetic_order": "none"}, "notes_on_the_results": {"notes": ["Without the coupling, neither edge is a threefold level that lies clear of the other bands, so no split-off energy is given.", "Spins at the valence edge: the band's two branches lie within 1 meV of each other. Near X they have no splitting that is linear in k, or one with a coefficient under 0.05 eV Å. The fit gives about 0.005, which is too small to be resolved here.", "Spins at the conduction edge: the band's two branches lie within 1 meV of each other. Near R they have no splitting that is linear in k, or one with a coefficient under 0.05 eV Å."]}, "run_times": {"this_property": ["r²SCAN+SOC single point with band energies (9 atoms, 54 k-points, with a search for the band edges over many further k-points): 15 s on 16 vCPUs (Intel Xeon)."]}}